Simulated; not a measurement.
{"material": "amorphous Hf₈₁Si₁₀Zr₉ oxide", "nominal_atomic_percent": {"Hf": 27.0, "O": 66.67, "Si": 3.33, "Zr": 3.0}, "how_its_cells_were_made": "The learned potential PET-MAD-S 1.6 cooled 6 melts of about 100 atoms (starting temperature 4200 to 4500 K) at 92 to 98 K/ps, with its pressure corrected to DFT's, to 45% of their starting temperature, and then to 300 K in a few ps. VASP, in r²SCAN+rVV10 without spin, then relaxed each glass's atoms and volume at 0 K. Springs kept the hot anions from pairing. So fast a quench leaves more disorder than a real glass has, and the composition may really crystallise or unmix.", "cell": "Number 4 of 6. One cell's values scatter about the glass's.", "atoms_in_the_cell": {"Hf": 27, "O": 66, "Si": 3, "Zr": 3}, "structure": {"method": "A learned potential's quench, last relaxed in r²SCAN+rVV10 by our DFT code.", "cubic_cell_side_angstrom": 10.579, "positions_angstrom": {"Hf": [[4.61, 3.36, 4.22], [1.66, 10.04, 1.56], [4.91, 4.89, 9.22], [10.02, 1.58, 7.4], [2.29, 4.15, 1.15], [7.39, 3.49, 7.02], [2.77, 7.23, 9.73], [9.5, 7.5, 9.26], [3.46, 6.35, 3.07], [9.23, 9.52, 2.64], [6.03, 8.21, 4.2], [10.31, 5.63, 5.24], [2.39, 1.8, 9.29], [4.78, 10.12, 0.87], [6.99, 7.06, 1.3], [1.79, 8.58, 5.01], [7.45, 4.76, 3.82], [8.0, 4.48, 10.2], [7.3, 6.65, 6.73], [10.16, 2.06, 3.98], [7.1, 1.82, 2.24], [0.29, 4.57, 8.67], [2.85, 5.6, 6.29], [9.87, 1.5, 0.56], [2.45, 1.78, 6.22], [10.05, 4.8, 2.1], [4.29, 9.07, 7.02]], "O": [[2.59, 8.94, 8.5], [0.59, 8.93, 6.67], [4.19, 5.52, 4.67], [3.81, 8.18, 4.02], [2.94, 10.19, 5.86], [5.68, 7.78, 6.35], [0.9, 5.39, 6.9], [8.37, 0.73, 3.74], [0.29, 3.96, 4.39], [6.36, 5.74, 10.33], [8.69, 2.21, 5.85], [8.82, 5.71, 8.58], [1.18, 2.84, 7.64], [6.15, 5.19, 7.51], [3.55, 4.17, 2.66], [10.23, 8.95, 4.47], [7.64, 8.26, 2.76], [6.35, 3.73, 5.25], [5.36, 6.79, 2.52], [9.07, 10.38, 6.71], [1.32, 0.52, 7.92], [7.78, 9.1, 5.22], [7.96, 5.28, 1.66], [7.48, 7.95, 8.47], [8.72, 7.5, 0.38], [4.77, 7.57, 8.87], [8.48, 4.95, 5.9], [4.1, 3.09, 9.74], [9.97, 4.77, 0.05], [3.36, 3.62, 6.02], [3.46, 0.54, 1.96], [0.87, 6.57, 9.36], [0.15, 8.78, 1.64], [6.58, 3.35, 9.09], [9.26, 7.44, 6.49], [3.83, 0.49, 9.94], [1.62, 6.54, 4.58], [6.17, 8.64, 0.17], [8.46, 0.27, 1.27], [3.03, 7.61, 6.43], [3.82, 1.49, 7.68], [9.34, 6.01, 3.56], [2.03, 9.83, 3.5], [0.07, 0.68, 2.51], [3.53, 5.66, 0.25], [5.81, 1.47, 3.92], [5.41, 10.02, 5.43], [8.7, 3.26, 3.16], [6.01, 1.15, 0.57], [5.69, 9.91, 8.46], [0.55, 3.09, 1.84], [3.25, 1.83, 4.35], [6.56, 1.6, 7.19], [3.28, 5.59, 8.25], [6.14, 3.64, 2.69], [3.03, 8.63, 0.7], [1.4, 5.68, 1.96], [8.27, 2.79, 0.69], [9.21, 3.38, 8.16], [1.56, 3.56, 9.94], [0.02, 9.16, 9.19], [0.58, 1.32, 5.52], [6.92, 6.49, 4.7], [9.58, 1.13, 9.27], [1.29, 0.9, 0.15], [5.51, 9.7, 2.73]], "Si": [[1.12, 9.5, 8.1], [6.1, 8.48, 9.14], [9.39, 8.98, 5.89]], "Zr": [[7.24, 0.54, 5.49], [5.45, 1.52, 9.02], [3.99, 10.57, 3.9]]}}, "density": {"method": "The volume that VASP's r²SCAN+rVV10 gave after the learned potential's quench.", "known_error": "It was 4% from the measured density (root mean square) in 45 oxide glasses and dense films.", "g_per_cm3": 8.74}, "thermal_conductivity": {"method": "Calculated by the harmonic theory of Allen and Feldman, in r²SCAN+rVV10 without spin, by our plane-wave PAW DFT code. That relaxed the cell's atoms again at its volume, to 0.003 eV/Å, and found its force constants by perturbation theory, at 500 eV and Γ. They were interpolated to 4×4×4 wavevectors, with the long-ranged forces of the Born charges. A mode's diffusivity sums its couplings to the others by the heat flux, and we gave that sum's delta function a Gaussian's standard deviation of 1.2 meV, which is four spacings of the lower half of the modes. The modes have Bose–Einstein statistics, and the structure is frozen at every temperature. Anharmonicity, the long free paths of sound waves, any electrons' heat and a film's interfaces are left out.", "known_error": "It usually reads low, and it failed its check on films. For about 55 bulk oxide glasses at room temperature, it gave a median 0.8 of the measured value, and 0.65 to 1.1 for eight in ten. About a quarter of those were measured as diffusivities, which we multiplied by our own heat capacities. For 19 oxide and nitride films the median was 0.8 too, but that range was 0.5 to 1.6, and it predicted the changes between one laboratory's films no better than assuming none. In–Zn and In–Ga–Zn oxides read 0.45 to 0.75, and no oxide of Hf or Zr could be checked. Other temperatures are nearly unchecked, and the cold values can be much lower still, as Si₃N₄'s was at 100 K.", "at_300_k_w_per_m_k": 0.85, "along_x_y_and_z_at_300_k_w_per_m_k": [0.881, 0.8, 0.869], "by_temperature_w_per_m_k": {"100 K": 0.405, "150 K": 0.568, "200 K": 0.693, "250 K": 0.785, "300 K": 0.85, "400 K": 0.932, "500 K": 0.978, "600 K": 1.01}}, "dielectric_response": {"method": "Perturbation theory in r²SCAN+rVV10 by our DFT code, on a shifted 2×2×2 mesh, with the ions' part from the harmonic modes at Γ. One soft mode can dominate that part in a cell.", "known_error": "These weren't themselves checked against measurements. In 356 oxide cells both constants were a median 2% above those of a method in VASP, whose static constant erred by about 25% against measured oxides. That one was 1.6 to 1.8 times too high for five of nine films with much La or Zr, and only 0.4 to 0.6 of the four highest measured constants, those of Nb₂O₅, SrTa₂O₆, LaLuO₃ and a bismuth borate.", "electronic_dielectric_constant": 4.34, "static_dielectric_constant": 22.3, "mean_born_charges_e": {"Hf": 5.01, "O": -2.45, "Si": 3.67, "Zr": 5.04}}, "run_times": ["r²SCAN+rVV10 relaxation, perturbation theory with a field and Allen–Feldman sums in our DFT code (99 atoms): 721 s on 16 vCPUs (AMD EPYC)."]}